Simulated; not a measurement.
{"formula": "Mg2ScNbO6", "space_group": "R3", "property": "lattice thermal conductivity", "of": {"temperature_K": 600}, "method": {"name": "the phonons' Boltzmann equation with three-phonon, four-phonon and isotope scattering, and wave-like tunnelling between branches, on forces from r²SCAN", "program": "The DFT code, phono3py 4.13 and FourPhonon 1.3, with our own scripts for the force constants", "known_error": "In our test of r²SCAN near 300 K on 44 crystals that are bonded in three dimensions, it lay typically 13% above single crystals' measured values and 50% above polycrystals', and one in ten was off by a factor of 2."}, "notes": ["The crystal is taken as perfectly ordered, and any mixing of its elements on one kind of site, as in a solid solution, would usually lower the conductivity, and greatly if their masses differ widely.", "The conductivity is a mean over directions, for the perfect lattice as it is at 0 K, whether or not that survives to this temperature.", "The force constants were fitted to the forces in 142 randomly displaced supercells, with Born charges found by perturbation theory with r²SCAN.", "The strongest bonds set the cubic forces' share, which says little of a loosely held atom.", "The carriers' medians are weighted by the heat that each mode carries, and that of the free path needn't be the product of the other two. These medians follow whichever modes still carry the heat, so more scattering can raise them.", "Branches are counted from the lowest at each wavevector.", "The phonons' mesh has 1,089 wavevectors, and a listed mode's share of the heat is that of all its equivalent wavevectors together. The modes nearest Γ also stand for the longer waves that the mesh misses, so their shares, and those of the lowest frequencies, depend on the mesh.", "Tunnelling between branches is in the conductivity, and is left out of the shares of the heat and of the medians.", "An element's sites are numbered in the order in which the structure lists them.", "Wavevectors q are in the reciprocal axes of the conventional cell.", "The remaining notes are on the crystal's structure and ground state.", "In a wide-gap oxide of Ti, V, Nb, Ta, Mo or W, the gap in r²SCAN is typically 0 to 15% below the measured edge of absorption, by our tests."], "values": {"conductivity_W_per_m_K": 4.3, "conductivity_by_axis_W_per_m_K": {"a": 4.4, "b": 4.4, "c": 4.3}, "isotopically_pure_conductivity_W_per_m_K": 4.4, "conductivity_in_100_nm_grains_W_per_m_K": 3.5, "conductivity_by_axis_within_one_100_nm_grain_W_per_m_K": {"a": 3.5, "b": 3.5, "c": 3.4}, "frequency_below_which_heat_is_carried_in_100_nm_grains_cm-1": {"50%": 102, "90%": 263}, "percent_of_heat_by_the_lowest_three_branches_in_100_nm_grains": 82, "lattice_thermal_diffusivity_mm2_per_s": 1.2, "isochoric_heat_capacity_MJ_per_m3_K": 3.48, "heat_carriers": {"median_free_path_nm": 20, "median_speed_km_per_s": 4.3, "median_lifetime_ps": 3.8, "percent_of_heat_capacity_that_carries_half_the_heat": 0.54}, "frequency_below_which_heat_is_carried_cm-1": {"50%": 83, "90%": 208}, "percent_of_heat_by_frequency_cm-1": {"0 to 50": 16, "50 to 100": 43, "100 to 150": 25, "150 to 200": 5, "200 to 250": 3, "250 to 300": 2, "300 to 350": 2, "over 350": 4}, "percent_of_heat_by_branch": {"1": 24, "2": 34, "3": 29, "4": 2, "5": 2, "6": 2, "7 to 30": 8}, "modes_that_carry_the_most_heat": [{"branch": 3, "at": "q = (1/11, 0, 0)", "equivalent_wavevectors": 6, "frequency_cm-1": 57, "speed_km_per_s": 8.2, "lifetime_ps": 13, "percent_of_heat": 8.1}, {"branch": 2, "at": "q = (1/11, 0, 0)", "equivalent_wavevectors": 6, "frequency_cm-1": 32, "speed_km_per_s": 4.6, "lifetime_ps": 18, "percent_of_heat": 3.7}, {"branch": 3, "at": "q = (0, 0, 1/3)", "equivalent_wavevectors": 2, "frequency_cm-1": 63, "speed_km_per_s": 7.7, "lifetime_ps": 14, "percent_of_heat": 3.6}, {"branch": 1, "at": "q = (1/11, 0, 0)", "equivalent_wavevectors": 6, "frequency_cm-1": 29, "speed_km_per_s": 4.4, "lifetime_ps": 19, "percent_of_heat": 3.5}, {"branch": 2, "at": "q = (1/11, 0, 1/3)", "equivalent_wavevectors": 6, "frequency_cm-1": 49, "speed_km_per_s": 4.6, "lifetime_ps": 18, "percent_of_heat": 3.5}, {"branch": 1, "at": "q = (0, 1/11, 1/3)", "equivalent_wavevectors": 6, "frequency_cm-1": 47, "speed_km_per_s": 4.5, "lifetime_ps": 14, "percent_of_heat": 2.6}, {"branch": 2, "at": "q = (0, 1/11, 1/3)", "equivalent_wavevectors": 6, "frequency_cm-1": 50, "speed_km_per_s": 4.5, "lifetime_ps": 13, "percent_of_heat": 2.5}, {"branch": 3, "at": "q = (1/11, 0, 1/3)", "equivalent_wavevectors": 6, "frequency_cm-1": 83, "speed_km_per_s": 7.6, "lifetime_ps": 4.5, "percent_of_heat": 2.5}], "heat_capacity_weighted_anharmonic_linewidth_percent_of_frequency": 3.8, "cubic_forces_at_classical_thermal_displacements_percent_of_harmonic": 21, "four_phonon_percent_of_heat_carrying_phonons_scattering": 7, "tunnelling_percent_of_conductivity": 17}, "structure": {"cell": {"a": 5.201, "c": 14.048}, "sites": [["Mg", "3a", 0, 0, 0], ["Mg", "3a", 0, 0, 0.4969], ["Sc", "3a", 0, 0, 0.7118], ["Nb", "3a", 0, 0, 0.2074], ["O", "9b", 0.0324, 0.3447, 0.2696], ["O", "9b", 0.0401, 0.6702, 0.7735]], "relaxed_in": "r²SCAN", "starting_structure": "a calculated one from the Alexandria database"}, "ground_state": {"method": "r²SCAN", "program": "dft", "energy_above_hull_meV_per_atom": 21, "magnetic_order": "none"}, "notes_on_the_results": {"notes": ["The conductivity would be 7% higher without four-phonon scattering, and unchanged in the relaxation-time approximation.", "Our own correction for the longest sound waves, which phono3py's mesh samples poorly, gives 12% of the conductivity.", "The grains' walls are taken to scatter every phonon. The conductivity in grains includes 0.74 W/(m K) of tunnelling, which was calculated again with the walls' scattering added to the modes' widths. The values by axis within one grain include tunnelling.", "Tunnelling isn't calculated again for the mean values without four-phonon scattering and with one isotope of each element, but is held at 0.74 W/(m K).", "By the fitted force constants, the lowest optical mode at Γ is 214 cm⁻¹, moving the atoms mostly along c, with 53% of its kinetic energy on Mg (44% on Mg2), 28% on Nb and 14% on Sc; and the lowest mode of the waves that double the cell, at q = (0, 1/2, 1), is 130 cm⁻¹, with 56% of its kinetic energy on Nb, 22% on O (11% on O2 and 11% on O1) and 15% on Mg. A mode can be low because its atoms are heavy, so these shares needn't show which atom is held most loosely.", "A separate calculation of its harmonic spectrum, by frozen waves, found no imaginary mode at its own wavevectors."]}, "run_times": {"this_property": ["Drawing of randomly displaced supercells: 2 s on 4 vCPUs (AMD EPYC).", "r²SCAN single point, 144 runs: from 9 s (30 atoms, 12 k-points) to 24 s (40 atoms, 12 k-points) on 4 vCPUs (AMD EPYC), summing to 38 min.", "r²SCAN single point, 2 runs (50 atoms, 12 k-points): 8 to 10 s each on 16 vCPUs (AMD EPYC).", "r²SCAN DFPT permittivity and Born charges with their ground state (10 atoms, 98 k-points, further k-points of its own for the field's response): 10 s on 16 vCPUs (AMD EPYC).", "phono3py and FourPhonon, phonon Boltzmann transport with three-phonon scattering and randomly sampled four-phonon processes, after a fit of force constants to given forces (10 atoms, 1,089 three-phonon q-points): 3.9 min on 16 vCPUs (AMD EPYC).", "Together these used 3.7 vCPU-hours."]}}